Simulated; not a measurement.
{"formula": "La2Rh3As", "space_group": "R-3m", "property": "plasma frequency and Fermi velocity", "method": {"name": "r²SCAN", "program": "The DFT code and BoltzTraP2 26.3.1", "known_error": "In our tests on 28 metals, its plasma frequencies missed the measured ones by 13% in the median and were mostly too high, most of all in the magnets Fe and FeSn, at 1.7 and 2.6 times the measured."}, "notes": ["BoltzTraP2 interpolated the bands from 231 irreducible k-points. The sums over the Fermi surface are at 300 K, without spin–orbit coupling. The plasma frequency is Drude's, unscreened. All electrons are taken to have one mean free path λ, which isn't calculated. Correlations that make electrons heavier are left out."], "values": {"plasma_frequency_eV": 4.11, "rms_fermi_velocity_1e5_m_per_s": 4.29, "resistivity_times_mean_free_path_1e-16_ohm_m2": 14.5, "lowest_plasma_frequency_eV": 3.44, "highest_plasma_frequency_eV": 5.19, "resistivity_times_mean_free_path_along_best_axis_1e-16_ohm_m2": 9.71, "resistivity_times_mean_free_path_along_worst_axis_1e-16_ohm_m2": 19.3}, "structure": {"cell": {"a": 5.692, "c": 12.11}, "sites": [["La", "6c", 0, 0, 0.3726], ["Rh", "9d", 0.5, 0, 0.5], ["As", "3a", 0, 0, 0]], "relaxed_in": "r²SCAN", "starting_structure": "a calculated one from the Alexandria database"}, "ground_state": {"method": "r²SCAN", "program": "dft", "energy_above_hull_meV_per_atom": 103, "magnetic_order": "none"}, "notes_on_the_results": {"notes": ["The plasma frequency is 3.44 eV in the ab plane and 5.19 along c, with a root mean square of 4.11. On their own k-mesh, these sums have 0.66 states per eV and atom at the Fermi level.", "The resistivity times λ is 19.3 × 10⁻¹⁶ Ω m² in the ab plane and 9.71 along c, with a harmonic mean of 14.5."]}, "run_times": {"this_property": ["r²SCAN single point with band energies, 2 runs (6 atoms, 500 k-points): 13 s (bands at 77 k-points) and 19 s (bands at 231 k-points) on 4 vCPUs.", "r²SCAN single point with band energies (6 atoms, 500 k-points, bands at 320 k-points): 10 s on 16 vCPUs (AMD EPYC).", "BoltzTraP2, band interpolation and Boltzmann transport, 2 runs (6 atoms, 6 bands): 5 s (77 irreducible k-points) and 7 s (231 irreducible k-points) on 4 vCPUs (AMD EPYC).", "Together these used 5.6 vCPU-minutes."]}}